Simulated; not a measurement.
{"formula": "AuRhS2", "space_group": "C2/c", "property": "spin–orbit splittings at the band edges", "method": {"name": "r²SCAN with spin–orbit coupling", "program": "dft", "known_error": "In our tests on 11 semiconductors with no atom heavier than tellurium, r²SCAN's split-off energies were typically 5% under the measured ones (in Carrier and Wei, arXiv:cond-mat/0403409), while its gaps are usually too narrow, and its spin splittings have had only one test against measurement (Sakano et al., arXiv:1205.3005)."}, "notes": ["The bands, and so the gap, were made self-consistent with spin–orbit coupling, with no atom moved.", "The crystal has an inversion, which with time reversal keeps every level twofold, so no band's spins are split.", "Coordinates of k are in the reciprocal axes of the conventional cell."], "caution": "The crystal's structure or ground state is in some doubt; see the notes after the results.", "values": {"r²SCAN_gap_without_the_coupling_eV": 0.42, "r²SCAN_gap_with_the_coupling_eV": 0.38, "valence_top_at": "near k = (0.02, 0.44, 0)", "conduction_bottom_at": "near k = (0.14, 0, −0.35)", "valence_spin_splitting_meV": 0, "valence_spin_splitting_coefficient_α_eV_Å": 0, "conduction_spin_splitting_meV": 0, "conduction_spin_splitting_coefficient_α_eV_Å": 0}, "structure": {"cell": {"a": 14.077, "b": 3.55, "c": 6.176, "beta": 106.69}, "sites": [["Au", "4a", 0, 0, 0], ["Rh", "4c", 0.25, 0.25, 0], ["S", "8f", 0.1614, 0.237, 0.6109]], "relaxed_in": "r²SCAN", "starting_structure": "a calculated one from the Alexandria database"}, "ground_state": {"method": "r²SCAN", "program": "dft", "energy_above_hull_meV_per_atom": 70, "magnetic_order": "none"}, "notes_on_the_results": {"notes": ["Without the coupling, neither edge is a threefold level that lies clear of the other bands, so no split-off energy is given.", "The remaining notes are on the crystal's structure and ground state.", "The crystal lies 70 meV per atom above another structure of this formula, one from OQMD in space group R-3m.", "In r²SCAN, a gap as narrow as this crystal's is often half the real one, or less."]}, "run_times": {"this_property": ["r²SCAN+SOC single point with band energies (8 atoms, 120 k-points, with a search for the band edges over many further k-points): 10 s on 16 vCPUs (AMD EPYC)."]}}